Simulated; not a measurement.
{"subject": "A step of wet etching: the Si–C bond of Si(OH)₃–CH₂SiH₃, attacked in water by water, with 4 further water molecules", "context": "The cluster is a free molecule that stands for one site of SiC or SiCO, with no lattice to hold it. The etchant is met in rinses and every aqueous bath. Clusters and etchants are crossed systematically, so this needn't be a workable etch, and one step's rate isn't a film's etch rate.", "cluster_smiles": "O[Si:1](O)(O)[CH2:2][SiH3]", "etchant_smiles": "[OH2:3]", "numbered_atoms": "1 is the centre, 2 leaves it, and 3 or an atom like it attacks. Protons on N, O, S and halogens are free to move, so the names are of the starting forms.", "total_charge": 0, "method": {"search": "A learned potential (OrbMol-v2), with a correction for the solvent that we fitted to DFT, searched at random for the complexes, intermediates and saddles, with protons passing directly or by way of the other molecules. It kept only paths on which the named etchant breaks the named bond, though a water may bind the centre too, and which leave the cluster's other bonds whole. So an attack by another of the molecules, on another bond or on a capping group may be faster. Most of that search ran on a quicker network that we taught to copy the potential, which then refined the lowest. All structures are closed shells, so no path by way of radicals, or of the solid's own electrons and holes, was searched.", "structures_and_vibrations": "B3LYP-D4 in PySCF, in a C-PCM continuum of water with SMD's radii (but at least 2 Å for metals), then converged the lowest candidates, followed each saddle downhill to both its ends by relaxations in short steps, and gave the vibrations, by differences of its forces. Its basis is def2-SVP on H to F, and def2-TZVP on heavier atoms without the main groups' f functions, with diffuse functions on N, chalcogens and halogens. Every structure, vibration and energy here is from DFT or beyond. ", "energies": "Final energies are single points by PySCF, in the def2-TZVPD basis with density fitting, in SMD's continuum of water at 25 °C, with SMD18's radii for Br and I and at least 2 Å for each metal. Elements past Kr have def2's scalar-relativistic core potentials, and there is no other relativity, no spin–orbit coupling and no counterpoise correction. The second continuum is C-PCM, with 1.2 times the van der Waals radii (1.32 Å for H, and at least 2.4 Å for metals) and no surface tensions. The values in a vacuum are on the same structures. There most ions with two or more negative charges don't bind their last electrons, which only the basis holds in. CCSD(T) is a composite estimate of its basis limit in a vacuum, with ωB97M-V's solvation energy added: Hartree–Fock in quadruple zeta, MP2's correlation extrapolated from triple and quadruple zeta (both by PySCF), and Psi4's DLPNO-CCSD(T) less its local MP2 in triple zeta, with its normal cut-offs, but for a tight one on pairs and looser ones on triples. The bases are jun-cc-pV(n+d)Z for H, B to F and Al to Cl, cc-pwCVnZ for the d block, and aug-cc-pwCVnZ less its highest diffuse shell for the heavier p block, with core potentials from Cu on. The d block's outer cores and the heavier p block's d shells are correlated, and other cores are frozen. On 14 small reactions of ours, the local approximation was 0.014 eV (0.6% of their mean size) from canonical CCSD(T) on average, and at most 0.04 eV (3%), and bound every complex a little too weakly.", "charges_and_bond_orders": "Charges, Wiberg's bond orders (both in intrinsic atomic orbitals) and frontier levels are ωB97M-V's in SMD. Atoms are numbered by their lines in that point's own structure, and angles are in degrees.", "free_energies": "A free energy adds to each method's energy the zero-point and thermal terms of a rigid rotor and harmonic oscillator, with Grimme's free-rotor entropy for soft modes, at 1 mol/L. Each state is the lowest arrangement that was found for it, with no symmetry number or entropy of conformers, so values are for one bond. Changes of conformer and of hydrogen bonds, the moves of protons away from an intermediate's centre or within the reactants' and products' complexes, and a metal's uptake of water are all taken to be fast.", "barriers_and_rates": "The barrier is the largest rise in free energy along the path, from the separate reactants, their complex, or any intermediate that is reached before that rise's top. B3LYP-D4, with estimated thermal terms, judges which minima off the path are so reached. But where such a minimum seemed deep enough to raise the barrier, and its way in lay within about 30 kJ/mol of that top, ωB97M-V at 25 °C settles it for all methods. Every method's barrier is along the path that is lowest by ωB97M-V, which needn't be its own lowest. Rates are Eyring's, with no tunnelling or recrossing. The continuum is that of pure water at 25 °C at every temperature, which is a rough stand-in for a hot or concentrated bath, and its own entropy is counted in the energy. Bringing molecules together costs a gas's entropy here, so a barrier from the separate reactants probably grows too fast with temperature, by roughly 15 kJ/mol in 100 K, and these rates give no reliable activation energy."}, "known_errors": "These calculations missed their check against measurements, in every method. On 31 measured rates of molecules in water, ωB97M-V's barriers are 13 kJ/mol (17%) off on average, which is over a hundredfold in rate. It orders 49 of 53 clearly different pairs of molecules' rates rightly, but its differences are about as far off as the measured ones are large. Against 19 etch rates of Si, Ge and their compounds, each taken as one site's barrier, it's 27 kJ/mol (30%) off, and orders only 16 of 21 clear pairs rightly, so it doesn't predict selectivities. Its 22 activation energies are 30 kJ/mol (51%) too low on average. No molecule tested an oxidation, fluoride's attack on Si, or any bond of Si or Ge but Si–O, and nothing tested HfO₂, ZrO₂, a low-k film or any III–V compound but AlN. In our own tests, three new searches in place of the one, with an earlier and less thorough way of following them up, moved 102 barriers by 4 kJ/mol (6%) on average, 13 of them by over 10, and by at most 26. Converging and vibrating the structures again in a triple-zeta basis on every atom moved 21 smaller cases' barriers by 1.2 kJ/mol (1.4%) on average, and by at most 4. The forces leave out the grid's response. Adding it, on a finer grid, moved 34 structures' free energies by 0.3 kJ/mol on average (0.4% of a typical barrier), and by at most 3.", "separate_reactants": {"about": "The zero of every level is the cluster alone at 1 mol/L, and the etchant together with its waters at 11.1 mol/L, which is pure water's 55.3 shared among such clusters, each in the continuum.", "cluster": {"centre": "Si2", "centre's_charge": 1.86, "centre's_neighbours": [{"atoms": "Si2–C5", "group": "CH₂(Si), which leaves", "length_ang": 1.842, "bond_order": 0.78, "charge": -1.14}, {"atoms": "Si2–O1", "group": "OH", "length_ang": 1.65, "bond_order": 0.75, "charge": -0.92, "hydrogen_bonds_accepted": 0, "angle_from_the_leaving_atom": 107}, {"atoms": "Si2–O3", "group": "OH", "length_ang": 1.645, "bond_order": 0.75, "charge": -0.92, "hydrogen_bonds_accepted": 0, "angle_from_the_leaving_atom": 108}, {"atoms": "Si2–O4", "group": "OH", "length_ang": 1.652, "bond_order": 0.75, "charge": -0.91, "hydrogen_bonds_accepted": 0, "angle_from_the_leaving_atom": 115}], "highest_filled_eV": -10.857, "lowest_empty_eV": 0.716}, "etchant_with_its_waters": {"molecules": "5 H₂O", "highest_filled_eV": -11.423, "imaginary_modes_counted_as_real_per_cm": ["6i"]}}, "mechanism": "associative: the centre takes a new group, and the bond breaks afterwards", "lowest_path_found": [{"point": "the reactants' complex", "molecules": "Si₂CH₈O₃ + 5 H₂O", "free_energy_at_25_C_kJ_per_mol": {"ωB97M-V": 13.8, "PBE0-D3(BJ)": 10.6, "r²SCAN-D4": 6.5, "LC-ωPBE-D3(BJ)": 18.7, "ωB97M-V in C-PCM": 13.8}, "energy_without_thermal_terms_by_ωB97M-V_kJ_per_mol": -54.4, "centre": "Si2", "centre's_charge": 1.82, "centre's_neighbours": [{"atoms": "Si2–C5", "group": "CH₂(Si), which leaves", "length_ang": 1.847, "bond_order": 0.78, "charge": -1.13}, {"atoms": "Si2–O1", "group": "OH", "length_ang": 1.645, "bond_order": 0.76, "charge": -0.94, "hydrogen_bonds_accepted": 0, "angle_from_the_leaving_atom": 108}, {"atoms": "Si2–O3", "group": "OH", "length_ang": 1.657, "bond_order": 0.72, "charge": -0.91, "hydrogen_bonds_accepted": 1, "angle_from_the_leaving_atom": 112}, {"atoms": "Si2–O4", "group": "OH", "length_ang": 1.643, "bond_order": 0.77, "charge": -0.93, "hydrogen_bonds_accepted": 0, "angle_from_the_leaving_atom": 109}]}, {"point": "saddle 1", "what": "Between the two ends of its descents, Si2–O9 forms, H25 moves from O9 to O10 and H26 moves from O10 to O11.", "unstable_mode_per_cm": "711i", "that_mode_mostly_changes": ["O11–H26", "O10–H26"], "free_energy_at_25_C_kJ_per_mol": {"ωB97M-V": 102.9, "PBE0-D3(BJ)": 94.5, "r²SCAN-D4": 82.5, "LC-ωPBE-D3(BJ)": 100.3, "ωB97M-V in C-PCM": 107.7}, "energy_without_thermal_terms_by_ωB97M-V_kJ_per_mol": 37.4, "centre": "Si2", "centre's_charge": 1.76, "centre's_neighbours": [{"atoms": "Si2–C5", "group": "CH₂(Si), which leaves", "length_ang": 1.888, "bond_order": 0.73, "charge": -1.11}, {"atoms": "Si2–O1", "group": "OH", "length_ang": 1.695, "bond_order": 0.69, "charge": -0.92, "hydrogen_bonds_accepted": 0, "angle_from_the_leaving_atom": 120}, {"atoms": "Si2–O3", "group": "OH", "length_ang": 1.808, "bond_order": 0.53, "charge": -0.91, "hydrogen_bonds_accepted": 1, "angle_from_the_leaving_atom": 94}, {"atoms": "Si2–O4", "group": "OH", "length_ang": 1.713, "bond_order": 0.65, "charge": -0.87, "hydrogen_bonds_accepted": 1, "angle_from_the_leaving_atom": 120}, {"atoms": "Si2–O9", "group": "OH", "length_ang": 1.818, "bond_order": 0.49, "charge": -0.86, "hydrogen_bonds_accepted": 1, "angle_from_the_leaving_atom": 93}], "other_changing_bonds": [{"atoms": "O9–H25", "length_ang": 1.442, "bond_order": 0.24}, {"atoms": "O10–H25", "length_ang": 1.062, "bond_order": 0.6}, {"atoms": "O10–H26", "length_ang": 1.196, "bond_order": 0.44}, {"atoms": "O11–H26", "length_ang": 1.227, "bond_order": 0.41}]}, {"point": "intermediate 1", "what": "an adduct", "molecules": "Si₂CH₉O₄⁻ + H₃O⁺ + 3 H₂O", "free_energy_at_25_C_kJ_per_mol": {"ωB97M-V": 101.9, "PBE0-D3(BJ)": 96.4, "r²SCAN-D4": 86.4, "LC-ωPBE-D3(BJ)": 100.8, "ωB97M-V in C-PCM": 110.5}, "energy_without_thermal_terms_by_ωB97M-V_kJ_per_mol": 25.8, "centre": "Si2", "centre's_charge": 1.77, "centre's_neighbours": [{"atoms": "Si2–C5", "group": "CH₂(Si), which leaves", "length_ang": 1.886, "bond_order": 0.72, "charge": -1.11}, {"atoms": "Si2–O1", "group": "OH", "length_ang": 1.697, "bond_order": 0.7, "charge": -0.92, "hydrogen_bonds_accepted": 0, "angle_from_the_leaving_atom": 123}, {"atoms": "Si2–O3", "group": "OH", "length_ang": 1.804, "bond_order": 0.53, "charge": -0.9, "hydrogen_bonds_accepted": 1, "angle_from_the_leaving_atom": 90}, {"atoms": "Si2–O4", "group": "OH", "length_ang": 1.734, "bond_order": 0.62, "charge": -0.85, "hydrogen_bonds_accepted": 1, "angle_from_the_leaving_atom": 120}, {"atoms": "Si2–O9", "group": "OH", "length_ang": 1.795, "bond_order": 0.53, "charge": -0.91, "hydrogen_bonds_accepted": 1, "angle_from_the_leaving_atom": 91}]}, {"point": "saddle 2", "what": "Between the two ends of its descents, Si2–C5 breaks and H12 moves from O1 to C5.", "unstable_mode_per_cm": "258i", "that_mode_mostly_changes": ["C5–H12", "Si2–C5"], "free_energy_at_25_C_kJ_per_mol": {"ωB97M-V": 181.7, "PBE0-D3(BJ)": 171.9, "r²SCAN-D4": 163.7, "LC-ωPBE-D3(BJ)": 191.6, "ωB97M-V in C-PCM": 189.7}, "energy_without_thermal_terms_by_ωB97M-V_kJ_per_mol": 118.2, "centre": "Si2", "centre's_charge": 1.9, "centre's_neighbours": [{"atoms": "Si2–C5", "group": "CH₂(Si), which leaves", "length_ang": 2.834, "bond_order": 0.16, "charge": -1.23}, {"atoms": "Si2–O1", "group": "OH", "length_ang": 1.655, "bond_order": 0.71, "charge": -0.9, "hydrogen_bonds_accepted": 1, "angle_from_the_leaving_atom": 73}, {"atoms": "Si2–O3", "group": "OH", "length_ang": 1.647, "bond_order": 0.75, "charge": -0.91, "hydrogen_bonds_accepted": 0, "angle_from_the_leaving_atom": 80}, {"atoms": "Si2–O4", "group": "OH", "length_ang": 1.658, "bond_order": 0.7, "charge": -0.87, "hydrogen_bonds_accepted": 1, "angle_from_the_leaving_atom": 84}, {"atoms": "Si2–O7", "group": "OH", "length_ang": 1.666, "bond_order": 0.68, "charge": -0.88, "hydrogen_bonds_accepted": 1, "angle_from_the_leaving_atom": 172}], "other_changing_bonds": [{"atoms": "C5–H12", "length_ang": 1.974, "bond_order": 0.09}]}, {"point": "the products' complex", "molecules": "SiH₄O₄ + SiCH₆ + 4 H₂O", "free_energy_at_25_C_kJ_per_mol": {"ωB97M-V": -63.9, "PBE0-D3(BJ)": -61.1, "r²SCAN-D4": -71.7, "LC-ωPBE-D3(BJ)": -58.8, "ωB97M-V in C-PCM": -60.6}, "energy_without_thermal_terms_by_ωB97M-V_kJ_per_mol": -122.3, "centre": "Si2", "centre's_charge": 1.94, "centre's_neighbours": [{"atoms": "Si2–C5", "group": "CH₃(Si), which leaves", "length_ang": 4.344, "bond_order": 0, "charge": -0.88}, {"atoms": "Si2–O1", "group": "OH", "length_ang": 1.639, "bond_order": 0.74, "charge": -0.92, "hydrogen_bonds_accepted": 0}, {"atoms": "Si2–O3", "group": "OH", "length_ang": 1.625, "bond_order": 0.78, "charge": -0.94, "hydrogen_bonds_accepted": 0}, {"atoms": "Si2–O4", "group": "OH", "length_ang": 1.62, "bond_order": 0.78, "charge": -0.94, "hydrogen_bonds_accepted": 0}, {"atoms": "Si2–O10", "group": "OH", "length_ang": 1.654, "bond_order": 0.7, "charge": -0.89, "hydrogen_bonds_accepted": 1}]}], "barrier": {"at_25_C_kJ_per_mol": {"ωB97M-V": 181.7, "PBE0-D3(BJ)": 171.9, "r²SCAN-D4": 163.7, "LC-ωPBE-D3(BJ)": 191.6, "ωB97M-V in C-PCM": 189.7}, "range_over_the_methods_kJ_per_mol": 27.9, "that_range_as_percent_of_ωB97M-V's_barrier": 15, "by_ωB97M-V_it_runs": "from the separate reactants to saddle 2", "its_parts_by_ωB97M-V_kJ_per_mol": {"energy_in_a_vacuum": 105.5, "the_continuum": 12.7, "zero_point_energy": 7.5, "thermal_enthalpy": -6.1, "minus_T_times_entropy": 62.2}, "the_same_rise_by_the_structures'_B3LYP-D4_kJ_per_mol": 192.2}, "rates": [{"celsius": 25, "barrier_by_ωB97M-V_kJ_per_mol": 181.7, "log10_of_the_rate_per_second_in_pure_water": {"ωB97M-V": -19.0, "PBE0-D3(BJ)": -17.3, "r²SCAN-D4": -15.9, "LC-ωPBE-D3(BJ)": -20.8, "ωB97M-V in C-PCM": -20.4}}, {"celsius": 80, "barrier_by_ωB97M-V_kJ_per_mol": 193.5, "log10_of_the_rate_per_second_in_pure_water": {"ωB97M-V": -15.7, "PBE0-D3(BJ)": -14.3, "r²SCAN-D4": -13.1, "LC-ωPBE-D3(BJ)": -17.2, "ωB97M-V in C-PCM": -16.9}}, {"celsius": 160, "barrier_by_ωB97M-V_kJ_per_mol": 210.8, "log10_of_the_rate_per_second_in_pure_water": {"ωB97M-V": -12.5, "PBE0-D3(BJ)": -11.3, "r²SCAN-D4": -10.3, "LC-ωPBE-D3(BJ)": -13.7, "ωB97M-V in C-PCM": -13.4}}], "another_path": {"mechanism": "dissociative: the bond breaks before the new group binds", "points": ["the reactants' complex", {"point": "saddle 3", "what": "Between the two ends of its descents, Si2–C5 breaks, H22 moves from O3 to O8, H27 moves from O8 to O11 and H28 moves from O11 to C5.", "unstable_mode_per_cm": "1282i", "that_mode_mostly_changes": ["O11–H28", "C5–H28"], "free_energy_at_25_C_kJ_per_mol": {"ωB97M-V": 206.8, "PBE0-D3(BJ)": 190.6, "r²SCAN-D4": 177.7, "LC-ωPBE-D3(BJ)": 204.7, "ωB97M-V in C-PCM": 211.9}, "energy_without_thermal_terms_by_ωB97M-V_kJ_per_mol": 151.0, "centre": "Si2", "centre's_charge": 1.85, "centre's_neighbours": [{"atoms": "Si2–C5", "group": "CH₃(Si), which leaves", "length_ang": 1.973, "bond_order": 0.49, "charge": -1.14}, {"atoms": "Si2–O1", "group": "OH", "length_ang": 1.638, "bond_order": 0.77, "charge": -0.94, "hydrogen_bonds_accepted": 0, "angle_from_the_leaving_atom": 103}, {"atoms": "Si2–O3", "group": "O", "length_ang": 1.572, "bond_order": 1.02, "charge": -1.06, "hydrogen_bonds_accepted": 2, "angle_from_the_leaving_atom": 111}, {"atoms": "Si2–O4", "group": "OH", "length_ang": 1.659, "bond_order": 0.7, "charge": -0.89, "hydrogen_bonds_accepted": 1, "angle_from_the_leaving_atom": 106}], "other_changing_bonds": [{"atoms": "C5–H28", "length_ang": 1.365, "bond_order": 0.43}, {"atoms": "O11–H28", "length_ang": 1.301, "bond_order": 0.35}]}, {"point": "intermediate 2", "what": "an intermediate with the bond broken and nothing in its place", "molecules": "SiH₂O₃ + SiCH₆ + 5 H₂O", "free_energy_at_25_C_kJ_per_mol": {"ωB97M-V": 125.1, "PBE0-D3(BJ)": 115.2, "r²SCAN-D4": 102.8, "LC-ωPBE-D3(BJ)": 130.5, "ωB97M-V in C-PCM": 126.2}, "energy_without_thermal_terms_by_ωB97M-V_kJ_per_mol": 68.7, "centre": "Si2", "centre's_charge": 1.86, "centre's_neighbours": [{"atoms": "Si2–C5", "group": "CH₃(Si), which leaves", "length_ang": 3.76, "bond_order": 0, "charge": -0.89}, {"atoms": "Si2–O1", "group": "O", "length_ang": 1.551, "bond_order": 1.09, "charge": -1.04, "hydrogen_bonds_accepted": 2, "angle_from_the_leaving_atom": 71}, {"atoms": "Si2–O3", "group": "OH", "length_ang": 1.599, "bond_order": 0.86, "charge": -0.92, "hydrogen_bonds_accepted": 0, "angle_from_the_leaving_atom": 88}, {"atoms": "Si2–O4", "group": "OH", "length_ang": 1.607, "bond_order": 0.84, "charge": -0.92, "hydrogen_bonds_accepted": 0, "angle_from_the_leaving_atom": 138}]}, {"point": "held point 1", "what": "No lower saddle was found for this part, in which Si2–O7 forms, H21 moves from O7 to O11, H22 moves from O8 to O4 and H28 moves from O11 to O8. In its place this is the structure relaxed with Si2–O7 held apart, from which DFT falls to the bonded side when it's let go.", "force_left_on_that_bond_eV_per_ang": 0.01, "free_energy_at_25_C_kJ_per_mol": {"ωB97M-V": 142.4, "PBE0-D3(BJ)": 139.8, "r²SCAN-D4": 124.5, "LC-ωPBE-D3(BJ)": 151.5, "ωB97M-V in C-PCM": 144.5}, "energy_without_thermal_terms_by_ωB97M-V_kJ_per_mol": 87.4, "centre": "Si2", "centre's_charge": 1.85, "centre's_neighbours": [{"atoms": "Si2–C5", "group": "CH₃(Si), which leaves", "length_ang": 3.67, "bond_order": 0, "charge": -0.89}, {"atoms": "Si2–O1", "group": "OH", "length_ang": 1.602, "bond_order": 0.85, "charge": -0.92, "hydrogen_bonds_accepted": 0, "angle_from_the_leaving_atom": 141}, {"atoms": "Si2–O3", "group": "OH", "length_ang": 1.616, "bond_order": 0.8, "charge": -0.89, "hydrogen_bonds_accepted": 0, "angle_from_the_leaving_atom": 78}, {"atoms": "Si2–O4", "group": "O", "length_ang": 1.549, "bond_order": 1.1, "charge": -1.05, "hydrogen_bonds_accepted": 2, "angle_from_the_leaving_atom": 73}, {"atoms": "Si2–O7", "group": "OH₂", "length_ang": 3.37, "bond_order": 0, "charge": -0.85, "hydrogen_bonds_accepted": 0, "angle_from_the_leaving_atom": 139}]}, "the products' complex"], "barrier_at_25_C_kJ_per_mol": {"ωB97M-V": 206.8, "PBE0-D3(BJ)": 190.6, "r²SCAN-D4": 177.7, "LC-ωPBE-D3(BJ)": 204.7, "ωB97M-V in C-PCM": 211.9}}, "net_reaction": {"about": "That bond's reaction with the neutral reagent, between separate molecules in the continuum with no explicit water, each at 1 mol/L but for water, which is pure. Against eight measured equilibria, ωB97M-V's net reactions are 28 kJ/mol (109%) too favourable for the four in which HF replaces a borate's OH, and 6 (47%) off on average for the rest.", "smiles": "O + O[Si](O)(O)C[SiH3] >> C[SiH3] + O[Si](O)(O)O", "free_energy_at_25_C_kJ_per_mol": {"ωB97M-V": -95.7, "PBE0-D3(BJ)": -90.2, "r²SCAN-D4": -100.4, "LC-ωPBE-D3(BJ)": -89.5, "CCSD(T)": -96.1, "ωB97M-V in C-PCM": -101.7}, "energy_without_thermal_terms_by_ωB97M-V_kJ_per_mol": -82.9}, "other_saddles_or_held_points": {"about": "These are the structures' own B3LYP-D4 energies, with no thermal terms, above the reactants' complex. None is on the paths above.", "list": [{"between": ["the reactants' complex", "an adduct"], "is_a_saddle": true, "energy_kJ_per_mol": 70.5, "changing_bonds_ang": ["Si–O 2.32"]}, {"between": ["the products' complex", "a side reaction's product"], "is_a_saddle": true, "energy_kJ_per_mol": 195.9, "changing_bonds_ang": ["Si–C 2.86", "C–H 1.95"]}, {"between": ["the reactants' complex", "the products' complex"], "is_a_saddle": true, "energy_kJ_per_mol": 196.6, "changing_bonds_ang": ["Si–C 2.84", "C–H 1.96", "O–H 1.45", "O–H 1.06"]}]}, "starts_in_the_search": 7975, "series": ["Si–CH₂SiH₃, with OH or F on the centre, in which what changes is the number of F groups on the centre", "Si(OH)₃ bound to a bridging C, in which what changes is the group that leaves", "Si(OH)–CH₂SiH₃, with OH or CH₂SiH₃ on the centre, in which what changes is the number of CH₂SiH₃ groups on the centre", "Si(OH)₃ bound to SiH₃ through a bridge, in which what changes is the bridge", "Si(OH)₃–CH₂SiH₃ with each etchant"], "structures_ang": {"the separate cluster": ["O -1.089 -1.054 -1.231", "Si 0.405 -0.538 -0.759", "O 1.176 -1.625 0.206", "O 1.382 -0.367 -2.080", "C 0.154 1.007 0.211", "Si -0.851 0.900 1.792", "H -1.162 -1.797 -1.848", "H 1.518 -2.446 -0.178", "H 1.048 0.132 -2.840", "H -0.332 1.747 -0.449", "H 1.149 1.413 0.467", "H -0.219 -0.029 2.763", "H -0.950 2.239 2.430", "H -2.228 0.418 1.516"], "the reactants' complex": ["O 0.893 -0.920 -1.094", "Si -0.717 -0.605 -0.973", "O -1.078 -0.193 0.591", "O -1.175 0.664 -1.911", "C -1.639 -2.111 -1.514", "Si -1.235 -3.717 -0.635", "O 0.582 -1.025 2.524", "O 1.812 1.404 2.196", "O 2.390 1.309 -0.547", "O 0.226 2.898 -1.101", "O -0.715 2.403 1.396", "H 1.517 -0.175 -0.911", "H -0.513 -0.598 1.305", "H -0.734 1.529 -1.732", "H -1.472 -2.264 -2.595", "H -2.718 -1.914 -1.382", "H 0.154 -4.153 -0.931", "H -2.158 -4.799 -1.068", "H -1.366 -3.567 0.838", "H 1.163 -1.746 2.236", "H 1.135 -0.203 2.459", "H 2.165 1.364 1.280", "H 0.961 1.880 2.085", "H 3.225 1.494 -1.001", "H 1.753 2.004 -0.842", "H 0.168 3.791 -1.473", "H -0.153 2.944 -0.189", "H -1.468 2.813 1.847", "H -1.003 1.492 1.142"], "saddle 1": ["O 0.000 0.564 -1.175", "Si 0.835 -0.170 0.105", "O 0.901 1.386 1.024", "O -0.036 -0.824 1.427", "C 2.710 -0.374 0.027", "Si 3.479 0.345 -1.514", "O -1.456 2.581 1.430", "O -3.470 1.057 0.441", "O 0.536 -1.719 -0.800", "O -1.845 -2.257 -1.333", "O -2.569 -1.402 0.803", "H -0.164 1.503 -1.015", "H 1.555 2.021 0.700", "H -0.030 -0.230 2.193", "H 2.983 -1.443 0.052", "H 3.191 0.110 0.893", "H 3.197 1.803 -1.622", "H 4.959 0.183 -1.518", "H 2.960 -0.307 -2.746", "H -0.559 2.167 1.270", "H -1.412 3.453 1.008", "H -4.257 1.277 0.962", "H -2.747 1.641 0.798", "H 0.940 -2.488 -0.374", "H -0.811 -2.074 -1.168", "H -2.304 -1.872 -0.299", "H -1.963 -3.218 -1.398", "H -1.651 -1.219 1.159", "H -2.974 -0.490 0.670"], "intermediate 1": ["O 2.976 -0.297 0.236", "Si 1.284 -0.173 0.303", "O 1.082 -1.911 -0.134", "O 0.529 -0.528 1.822", "C 0.243 0.328 -1.187", "Si 1.243 0.584 -2.739", "O -0.859 2.665 1.468", "O -2.836 0.960 0.796", "O 1.465 1.548 0.778", "O -1.361 -2.868 -0.373", "O -1.896 -1.288 1.562", "H 3.284 -1.175 -0.030", "H 1.497 -2.523 0.492", "H 0.509 0.243 2.410", "H -0.285 1.273 -0.987", "H -0.516 -0.438 -1.413", "H 1.972 -0.652 -3.137", "H 0.379 0.969 -3.891", "H 2.253 1.663 -2.572", "H 0.036 2.298 1.207", "H -0.922 3.527 1.031", "H -2.108 1.614 0.999", "H -2.941 0.985 -0.168", "H 2.190 1.716 1.398", "H -0.408 -2.535 -0.381", "H -1.825 -1.939 0.765", "H -1.737 -2.609 -1.228", "H -0.916 -1.025 1.748", "H -2.330 -0.413 1.225"], "saddle 2": ["O -1.012 1.269 0.174", "Si -1.485 -0.289 0.465", "O -2.750 -0.526 1.493", "O -0.286 -1.429 0.577", "C -0.339 0.707 2.859", "Si 1.468 0.540 2.865", "O -2.159 -0.659 -1.013", "O 1.329 1.801 -1.163", "O -1.289 0.087 -3.467", "O 1.200 -0.065 -2.910", "O 1.211 -2.238 -1.558", "H -0.685 1.507 1.087", "H -2.513 -0.314 2.411", "H 0.293 -1.352 1.354", "H -0.668 1.719 3.161", "H -0.807 -0.019 3.550", "H 2.277 0.713 4.127", "H 2.125 1.473 1.893", "H 1.854 -0.840 2.406", "H -2.585 -1.523 -1.106", "H 2.019 1.682 -0.490", "H 1.334 0.685 -2.217", "H 0.477 1.640 -0.684", "H -1.579 0.992 -3.662", "H -1.672 -0.132 -2.578", "H 0.215 0.017 -3.203", "H 1.262 -0.951 -2.389", "H 0.683 -1.998 -0.756", "H 2.085 -2.497 -1.227"], "the products' complex": ["O 2.333 2.307 -0.877", "Si 0.927 1.465 -0.893", "O 0.130 1.779 0.487", "O 1.233 -0.104 -1.158", "C 0.881 -0.801 2.812", "Si 2.639 -0.760 2.182", "O -1.851 0.426 -3.384", "O -2.686 -0.906 -1.188", "O -2.238 0.666 1.009", "O 0.096 2.008 -2.216", "O -0.353 -2.122 -0.464", "H 2.950 2.140 -0.148", "H -0.749 1.345 0.677", "H 0.623 -0.835 -0.856", "H 0.729 -0.032 3.586", "H 0.653 -1.785 3.252", "H 3.599 -1.016 3.292", "H 2.981 0.563 1.596", "H 2.867 -1.797 1.142", "H -1.417 -0.165 -4.019", "H -2.439 -0.440 -2.033", "H -1.257 -1.788 -0.683", "H -3.531 -1.348 -1.355", "H -2.469 0.089 0.241", "H -2.135 0.058 1.757", "H -1.128 0.992 -3.027", "H -0.197 2.933 -2.224", "H 0.169 -0.610 1.996", "H -0.361 -2.263 0.495"], "saddle 3": ["O -0.579 -2.519 -0.338", "Si -0.753 -0.897 -0.186", "O -0.639 -0.042 -1.501", "O -2.194 -0.691 0.611", "C 0.668 -0.420 1.096", "Si 1.826 0.544 2.279", "O -2.932 1.791 1.572", "O -0.245 2.518 -1.602", "O 1.393 -3.249 -2.039", "O 1.033 -0.898 -3.371", "O -0.344 2.038 0.983", "H 0.157 -2.845 -0.922", "H -2.854 0.852 1.287", "H -2.477 -1.397 1.213", "H 0.381 -1.207 1.817", "H 1.463 -0.804 0.430", "H 1.046 1.088 3.411", "H 2.817 -0.438 2.777", "H 2.517 1.623 1.541", "H -3.145 1.756 2.517", "H 0.408 -0.529 -2.678", "H -0.432 1.526 -1.660", "H -1.031 2.955 -1.964", "H 2.265 -3.270 -1.615", "H 1.387 -2.418 -2.582", "H 1.797 -0.302 -3.369", "H -0.317 2.366 0.032", "H 0.087 0.811 0.994", "H -1.303 2.056 1.269"], "intermediate 2": ["O -0.220 1.071 -0.444", "Si 1.202 1.060 0.176", "O 1.505 0.955 1.742", "O 2.439 1.794 -0.540", "C -0.250 -2.402 0.390", "Si 1.073 -1.862 -0.786", "O -2.699 0.583 0.346", "O -2.577 -0.182 2.935", "O 2.134 2.319 -3.099", "O 0.065 -0.361 3.436", "O -0.483 1.563 -3.070", "H 0.307 -1.298 3.368", "H -1.763 0.786 0.066", "H 2.662 1.725 -3.654", "H 0.175 -2.583 1.389", "H -1.044 -1.646 0.469", "H 1.758 -0.605 -0.222", "H 0.614 -1.464 -2.132", "H 2.226 -2.788 -0.864", "H -2.664 0.088 1.982", "H -3.188 1.410 0.227", "H -0.914 -0.332 3.250", "H -0.692 -3.343 0.024", "H 1.192 2.035 -3.232", "H 2.366 2.003 -1.525", "H -3.029 -1.037 2.999", "H 0.899 0.447 2.381", "H -0.442 1.344 -2.099", "H -0.654 0.718 -3.513"], "held point 1": ["O 0.509 -2.225 0.919", "Si -0.230 -1.084 0.070", "O -0.636 -1.579 -1.415", "O -0.050 0.435 0.314", "C -3.540 0.441 -0.359", "Si -3.060 -0.533 1.137", "O 2.938 -0.657 -0.998", "O -0.166 2.149 -1.734", "O 2.129 -1.400 2.803", "O 2.376 0.912 1.372", "O 1.764 0.760 -3.101", "H 2.568 1.821 1.645", "H 2.905 -0.059 -0.227", "H 1.442 0.906 1.031", "H -2.760 1.171 -0.622", "H -3.712 -0.228 -1.216", "H -4.026 -1.588 1.517", "H -2.627 0.256 2.307", "H -1.827 -1.396 0.800", "H -0.603 -2.523 -1.641", "H 2.546 -0.137 -1.735", "H -0.154 1.555 -0.935", "H -4.476 0.985 -0.148", "H 2.314 -0.493 2.453", "H 1.700 -1.262 3.662", "H 1.098 -1.953 1.697", "H 0.112 3.018 -1.409", "H 1.086 1.333 -2.662", "H 2.380 1.375 -3.525"]}, "run_times": ["search by a learned potential (OrbMol-v2) plus a model of solvation (29 atoms): 681 s on 32 vCPUs (AMD EPYC).", "convergence of saddles, with the descents to their ends, by B3LYP-D4 in C-PCM water, in PySCF, 7 runs (29 atoms): 461 to 814 s each on 8 vCPUs (AMD EPYC, Intel Xeon).", "relaxation of the lowest candidates by B3LYP-D4 in C-PCM water, in PySCF, 4 runs (29 atoms): 351 to 561 s each on 8 vCPUs (AMD EPYC).", "vibrations by B3LYP-D4 in C-PCM water, in PySCF, 8 runs (29 atoms): 854 to 1,529 s each on 16 vCPUs (AMD EPYC).", "def2-TZVPD single points in PySCF, in four functionals in SMD water, and in ωB97M-V also in C-PCM and a vacuum, 14 runs (3 to 29 atoms): 18 to 1,328 s each on 4 vCPUs (AMD EPYC, Intel Xeon).", "search by a learned potential (OrbMol-v2) plus a model of solvation, 2 runs (14 to 15 atoms): 36 to 538 s each on 16 vCPUs (AMD EPYC).", "relaxation of the lowest candidates by B3LYP-D4 in C-PCM water, in PySCF, 5 runs (3 to 15 atoms): 17 to 429 s each on 4 vCPUs (AMD EPYC, Intel Xeon).", "vibrations by B3LYP-D4 in C-PCM water, in PySCF, 5 runs (3 to 15 atoms): 7 to 440 s each on 4 vCPUs (AMD EPYC, Intel Xeon).", "search by a learned potential (OrbMol-v2) plus a model of solvation, 3 runs (3 to 9 atoms): 10 to 208 s each on 4 vCPUs (AMD EPYC, Intel Xeon)."]}